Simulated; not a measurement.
{"formula": "Dy3BiO7", "space_group": "Cmcm", "property": "refractive index and optical absorption", "method": {"name": "r²SCAN by independent particles, moved to HSE06's gap, without excitons, local fields, phonons or spin–orbit coupling", "program": "our DFT code", "known_error": "We have no test with 4f electrons held in the core, and in our tests on 54 other crystals with direct gaps over 1.2 eV, it missed the refractive index measured below the gap by 3% on average."}, "notes": ["If p, d or f levels of Bi form a band edge, spin–orbit coupling mixes them, which can brighten a weak or forbidden transition, though not one that parity forbids, and can shrink the spread between polarisations. The 4f electrons of Dy are held in the core, so every transition from or to them is missing, and the real crystal can absorb light below these onsets.", "The onsets share the error of HSE06's gap. In our tests on six semiconductors with 4f electrons in the core, HSE06's gap was narrower than the measured one, mostly an edge of absorption, by 0.35 eV on average and by up to 0.6.", "Coordinates of k are in the reciprocal axes of the conventional cell.", "The remaining notes are on the crystal's structure and ground state.", "Dy is calculated as trivalent, with its 4f electrons held in the core, so their moment and levels are left out. Its PAW file is pslibrary's, regenerated with an added f projector that was set by agreement with VASP.", "The gap in r²SCAN is typically 20 to 30% too narrow, by our tests.", "The ground state's values with spin–orbit coupling are our DFT code's without it, plus the changes that VASP finds in r²SCAN, since our DFT code can't add it with our PAW files that hold 4f electrons in the core."], "caution": "The crystal's structure or ground state is in some doubt; see the notes after the results.", "structure": {"cell": {"a": 7.508, "b": 10.621, "c": 7.593}, "sites": [["Dy", "4a", 0, 0, 0], ["Dy", "8g", 0.2335, 0.2647, 0.25], ["Bi", "4b", 0, 0.5, 0], ["O", "4c", 0, 0.1364, 0.25], ["O", "4c", 0, 0.4158, 0.25], ["O", "4c", 0, 0.8686, 0.25], ["O", "16h", 0.2079, 0.3737, 0.5301]], "relaxed_in": "r²SCAN", "starting_structure": "a calculated one from the Alexandria database"}, "values": {"refractive_index_at_long_wavelengths": 2.06, "electronic_permittivity": 4.24, "refractive_index_at_589_nm": 2.13, "refractive_index_at_589_nm_by_polarisation": {"along a": 2.17, "along b": 2.13, "along c": 2.09}, "birefringence_at_long_wavelengths": 0.07, "birefringence_at_589_nm": 0.079, "abbe_number": 18, "onset_of_direct_absorption_at_1_per_μm_eV": 3.06, "onset_above_band_gap_eV": 0.32, "onset_of_direct_absorption_at_10_per_μm_eV": 3.77, "direct_absorption_at_589_nm_per_μm": 0, "efficiency_of_an_ideal_solar_cell_0.5_μm_thick_by_direct_absorption_percent": 3.4}, "ground_state": {"method": "r²SCAN", "program": "our DFT code", "energy_above_hull_meV_per_atom": 13, "magnetic_order_without_4f_moments": "none"}, "notes_on_the_results": {"notes": ["Every transition is moved up by 0.96 eV, which makes the least direct gap 3.02 eV, as in HSE06. The band gap in HSE06 is 2.74 eV, and without phonons nothing is absorbed between the two.", "The transition across r²SCAN's least direct gap, at a point near k = (0, 0.11, 0), is weak: its Kane energy 2|p|²/m is 0.19 eV, as a mean over polarisations (0.57 along a, 0.00 along b and 0.00 along c). The first transition at that point whose mean Kane energy is 1 eV or more lies 0.84 eV higher.", "Some polarisation reaches 1 per μm at 3.02 eV, and at 3.41 eV all of them do, a spread of 0.39 eV. By axis, it is first reached at 3.02 eV along a, 3.41 eV along b and 3.18 eV along c.", "Up to 10 eV, the mean ε₂, smoothed by 0.1 eV, has peaks of 1.9 at 4.2 eV, 2.1 at 5.1 eV and 5.3 at 8.4 eV.", "Sunlight (AM1.5G) offers 3.6 mA/cm² above the band gap of 2.74 eV, of which a film 500 nm thick on a mirror, with no reflection at its front, absorbs 1.5 by direct transitions. With only the radiative loss of a perfect absorber with that gap, a film's efficiency would be 3.4%.", "The remaining notes are on the crystal's structure and ground state.", "The crystal lies 13 meV per atom above another structure of this formula, one built by analogy with a form of Er₃TaO₇, in space group P-1."]}, "run_times": {"this_property": ["Our DFT code, HSE06 single point with band energies (22 atoms, 45 k-points, bands at 6 k-points): 5.4 min on 16 vCPUs (AMD EPYC).", "Our DFT code, r²SCAN single point with independent-particle optics (22 atoms, 60 k-points, 30-point k-mesh for the optics, 186 bands, k·p interpolation between the k-points): 3.6 min on 4 vCPUs (Intel Xeon).", "Our DFT code, r²SCAN single point with independent-particle optics (22 atoms, 60 k-points, 1 k-point for the optics, 62 empty bands): 50 s on 4 vCPUs (Intel Xeon).", "Together these used 1.7 vCPU-hours."]}}